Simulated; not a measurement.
{"title": "Selective deposition: binding and first reactions of SiCl₄ [silicon tetrachloride] on Si(100)-(2×1), with one Cl on each dimer atom", "notation": "A star marks what is bound to the surface.", "series": [{"series": "Selective deposition: SiCl₄ [silicon tetrachloride] on each surface", "what_changes": "the surface"}, {"series": "Selective deposition: each precursor on Si(100)-(2×1), with one Cl on each dimer atom", "what_changes": "the precursor"}], "method": {"slab": "The slab was cut from the bulk crystal, with 7 atomic layers and an H-capped back. The lowest 2 layers and their H are held. For this record DFT relaxed all but the 32 held atoms of the slab's 80 (Si₅₆H₁₆Cl₈), in a periodic cell of 10.87 by 10.87 Å at 90° (1.18 nm²) that is 30 Å high.", "dft": "Plane-wave PAW DFT, with a cutoff of 510 eV (around which the plane waves fade out), a 2×2 mesh of k-points shifted from Γ by 0.5 and 0.5 of a step, Gaussian smearing of 0.01 eV and a dipole correction. Each gas is one molecule in a box, at the same cutoff. Structures were converged on r²SCAN+rVV10's own forces, to 0.03 eV/Å unless a doubt says otherwise, by our optimiser, in which a learned potential only chooses the next point. Each energy is then a single point with a search for lower electronic states, magnetic ones included. The values in HSE06-D3(BJ), optB88-vdW, rev-vdW-DF2 and ωB97M-V are such single points on r²SCAN+rVV10's structures, and not those methods' own minima or saddles. ωB97M-V was run only where r²SCAN+rVV10 gives the slab a gap of over 1.2 eV in all the states concerned.", "search_for_poses": "Poses of the whole molecule were proposed by the learned potential PET-MAD-S 1.6.0 and another learned potential, from 208 starts and by brief heating. DFT relaxed 6 of the lowest. The bound state is the lowest that stayed whole, of those and of the reactions' own starts, and a lower one may exist.", "search_for_reactions": "The sorts of reaction were chosen by rule, from the molecule's groups and the face's sites. Each was searched with the potential PET-MAD (PET-MAD-S 1.6, learned from r²SCAN without spin), with D3(BJ) added, from many docked starts at a few sites of each kind and from the lowest poses, by climbing from half-made bonds and by driving them. A second search with a learned potential proposed further paths. DFT followed the likeliest paths of the likeliest sorts, going by their tops and by how firmly their products are held. A product is its own path's, and a lower one may lie at another site. A saddle has a negative curvature in DFT, and was followed down on both sides. No barrier was searched for between the gas, the bound state and a path's own start. A lower path, or another reaction altogether, may exist.", "warnings": "The optimiser's points go through the program's interface for dynamics, which can warn of a trajectory's energy whenever the search jumps to an unrelated structure. A real change of electronic state at a given structure shows against its single point, and is then listed as a doubt.", "states": "All of these are r²SCAN+rVV10's, unless a key names another method. An atom's number is its place in the cell, and a bonded neighbour is any atom within about 1.3 times the sum of the covalent radii, which at a saddle can be a mere contact. Energies count from the surface before the step, with any arriving gas far away. An imaginary wavenumber is from DFT's curvature along a direction that the optimiser's model gave, so its size is a lower limit. Bader's charges are left out where their basins were doubtful, and on a slab with covalent bonds between like atoms, where their signs can mislead. Löwdin's are on another scale, and are too positive by the electrons that their orbitals miss, as their mean shows. A slab's gap and edges are those of the whole thin slab at its k-points, surface states and underside included, so they aren't the material's own. Those points omit Γ, so they can overstate even the slab's gap, and serve only to compare states. Where a molecule has no bound empty level, its LUMO is a state of its box. The dipole is the whole cell's, and is positive where its positive end is on top. Lists of vibrations hold the other atoms still, and so can give a smaller imaginary one. Positions are those of the molecule and the atoms that hold it, with the vacuum along +z."}, "known_errors": ["This method's transition states missed our check against measurements: r²SCAN+rVV10 put 18 of 19, mostly of small molecules on silicon and metals, lower against the gas than experiments do, and was off by 0.38 eV on average (76% of their mean size, or 3.7 decades in a rate at 250 °C), and rev-vdW-DF2 by 0.30 eV (59%). A second check judged r²SCAN+rVV10's mean errors by pass marks that we fixed beforehand. Its measurements are mostly of small molecules, and its desorptions mostly of weakly bound ones, near 200 K. The 55 free-energy barriers to desorption from metals were 22% off, mostly too high, which passes, but is no better than guessing one value for all (rev-vdW-DF2 was 30% off, mostly too low, and misses). Without Au and Ag r²SCAN+rVV10's error is 32%, which would miss. The 31 on bare oxides and graphite were 18% off, which passes (rev-vdW-DF2 was 29% off, and misses). The 20 prefactors of desorption were 1.5 decades off, mostly too high, which only just passes, but is no better than guessing one value for all. The 16 free-energy barriers to a first reaction on metals were 26% off, mostly too low, which misses (rev-vdW-DF2 was 26% off, mostly too low, and misses). The 14 free-energy barriers to a layer's decomposition on metals were 51% off, mostly too high, which misses, and is no better than guessing one value for all (rev-vdW-DF2 was 50% off, and misses). The worst was four times too high, in a perfect layer that left its fragments no free site, and 3 more layers gave no value. The 10 chances that a precursor reacts at a collision were 4.2 decades off, too high in 8, which misses, and is no better than guessing one value for all (rev-vdW-DF2 was 4.0 decades off, too high in 8, and misses). About half of those references are our estimates from the dose that saturates a face, whereas the calculation is for its best site. The 12 chances that H₂ or CH₄ reacts at a collision with a metal were 1.6 decades off, too high in 12, which passes (rev-vdW-DF2 was 1.0 decades off, too high in 10, and passes). The 43 full layers' densities were 27% off, which misses. On metals the outcome was right for 42 of 43 molecules that react on heating, and 18 of 27 that leave whole, which misses. Another 5 of its slowest cases hadn't ended. No rate was checked for a precursor of Mo, Ru or Hf, on a native oxide, or for any precursor on a layer.", "In r²SCAN+rVV10, 39 bound states moved by 0.02 eV on average (1% of the binding), and by 0.2 eV at most. The tops of 34 fastest reactions moved by 0.11 eV (11% of the barrier): four were lower by 0.1 to 0.5 eV, and three were higher, the worst by 0.8 and 1.2 eV. Once a slower reaction's top fell by 0.5 eV, which made it the fastest. Both searches share their potentials and their rules for sites, so they can miss the same path.", "Outside the rates, energies are electronic ones, extrapolated to no smearing, with no zero-point, thermal or entropy terms and no spin–orbit coupling. They hold for this slab and coverage, and the slab's size wasn't varied for this case.", "The face is one ideal slab, without steps, defects or impurities other than any that its description names, and it carries one such molecule in each cell.", "These are calculated steps on ideal slabs, and no forecast of whether or where a film grows, even where the methods agree. A rule that we built on such steps called 22 of 50 published cases of selective deposition rightly (44%), where always saying “no selectivity” gets 25."], "binding": {"value": {"quantity": "adsorption energy, which is negative where it binds. With its sign turned it's the barrier to desorption, if none lies in the way of adsorption", "eV": {"r²SCAN+rVV10": -0.28, "HSE06-D3(BJ)": -0.36, "optB88-vdW": -0.38, "rev-vdW-DF2": -0.26, "ωB97M-V": -0.32}, "agreement": "The slab's 5 methods with dispersion agree on the sign, and span 0.12 eV, or 43% of r²SCAN+rVV10's value."}, "relaxed_poses_above_the_lowest_in_r²SCAN+rVV10_eV": "0.00, 0.00, 0.00, 0.00, 0.00, 0.00. These are the relaxations' own energies, before any search for a lower magnetic state.", "held_by": "no bond or hydrogen bond, going by distances", "shortest_distances_Å": {"its Cl to the face's Cl": 3.57}, "states": {"the surface alone": {"bonded_neighbours_Å": {"Cl73": "Si49 2.06"}, "loewdin_charges_e": {"Cl73": -0.2, "mean of all atoms": 0.04}, "gap_eV": {"r²SCAN+rVV10": 1.5, "HSE06-D3(BJ)": 1.95}, "band_edges_from_the_vacuum_eV": {"r²SCAN+rVV10": {"highest_filled": -6.22, "lowest_empty": -4.71}, "HSE06-D3(BJ)": {"highest_filled": -6.55, "lowest_empty": -4.6}}, "dipole_e_Å": -0.66}, "the free molecule": {"bonded_neighbours_Å": {"Si81": "Cl85 2.02, Cl84 2.02, Cl83 2.02, Cl82 2.02", "Cl82": "Si81 2.02", "Cl84": "Si81 2.02"}, "loewdin_charges_e": {"Si81": 1.19, "Cl82": -0.2, "Cl84": -0.2, "mean of all atoms": 0.08}, "homo_lumo_gap_eV": {"r²SCAN+rVV10": 7.08, "HSE06-D3(BJ)": 7.89}}, "the bound molecule": {"bonded_neighbours_Å": {"Cl73": "Si49 2.06", "Si81": "Cl83 2.02, Cl82 2.02, Cl85 2.02, Cl84 2.03", "Cl82": "Si81 2.02", "Cl84": "Si81 2.03"}, "loewdin_charges_e": {"Cl73": -0.2, "Si81": 1.17, "Cl82": -0.2, "Cl84": -0.2, "mean of all atoms": 0.05}, "gap_eV": {"r²SCAN+rVV10": 1.5, "HSE06-D3(BJ)": 1.95}, "dipole_e_Å": -0.68}}, "vibrations": {"method": "r²SCAN+rVV10, harmonic, with imaginary wavenumbers written as negative", "moving_atoms": "Cl4Si", "zero_point_energy_less_the_reactants_eV": 0.01, "wavenumbers_per_cm": [614, 608, 604, 415, 218, 218, 218, 148, 147, 42, 36, 32, 21, 14, 8]}, "positions_Å": "Si49 3.22 4.94 14.92; Cl73 2.68 5.47 16.84; Si81 3.54 4.59 20.47; Cl82 5.24 5.25 19.59; Cl83 3.90 4.22 22.43; Cl84 2.10 6.01 20.31; Cl85 2.91 2.89 19.58"}, "reactions": [{"sort": "scission of its Si–Cl bond", "equation": "SiCl₄ → SiCl₃* + Cl*, opening one of the face's Si–Si bonds", "reacting_bonds": {"where_the_path's_search_began": "with the molecule's Si brought to a Si atom bonded to one Cl and three Si, and its Cl to a Si atom bonded to one Cl and three Si, across the bond between those", "bonds_to_form": ["Si81–Si49", "Cl82–Si52"], "bonds_to_break": ["Si81–Cl82", "Si49–Si52"]}, "outcome": "One saddle was found on the path. The product has a lower form, which a learned potential found and DFT relaxed, and the way to it wasn't calculated. The reaction energy is that form's.", "values": [{"quantity": "barrier, from the bound molecule to the highest saddle", "eV": {"r²SCAN+rVV10": 3.87, "HSE06-D3(BJ)": 3.78, "optB88-vdW": 3.57, "rev-vdW-DF2": 3.55}, "agreement": "The slab's 4 methods with dispersion span 0.32 eV, or 8% of r²SCAN+rVV10's value."}, {"quantity": "energy of the highest saddle, from the reactants apart", "eV": {"r²SCAN+rVV10": 3.59, "HSE06-D3(BJ)": 3.43, "optB88-vdW": 3.18, "rev-vdW-DF2": 3.29}, "agreement": "The slab's 4 methods with dispersion agree on the sign, and span 0.41 eV, or 11% of r²SCAN+rVV10's value."}, {"quantity": "reaction energy with all the products on the surface, from the reactants apart", "eV": {"r²SCAN+rVV10": 1.89, "HSE06-D3(BJ)": 1.7, "optB88-vdW": 1.63, "rev-vdW-DF2": 1.77}, "agreement": "The slab's 4 methods with dispersion agree on the sign, and span 0.26 eV, or 14% of r²SCAN+rVV10's value."}], "notes": ["HSE06-D3(BJ)'s values are less sure, since the program warned of the saddle (dispersion reference change)."], "states": [{"state": "the path's start", "is": "a minimum", "energy_eV": -0.28, "lengths_Å": {"Si81–Si49": 5.61, "Cl82–Si52": 5.08, "Si81–Cl82": 2.02, "Si49–Si52": 2.42}, "bonded_neighbours_Å": {"Si49": "Cl73 2.06, Si48 2.35, Si41 2.35, Si52 2.42", "Si52": "Cl76 2.06, Si44 2.36, Si43 2.36, Si49 2.42", "Si81": "Cl82 2.02, Cl85 2.02, Cl83 2.02, Cl84 2.03", "Cl82": "Si81 2.02"}, "loewdin_charges_e": {"Si49": 0.37, "Si52": 0.37, "Si81": 1.17, "Cl82": -0.2, "mean of all atoms": 0.05}, "gap_eV": {"r²SCAN+rVV10": 1.5, "HSE06-D3(BJ)": 1.95}, "dipole_e_Å": -0.68}, {"state": "the saddle", "is": "a saddle", "energy_eV": 3.59, "lengths_Å": {"Si81–Si49": 2.92, "Cl82–Si52": 2.42, "Si81–Cl82": 2.17, "Si49–Si52": 3.39}, "angles_deg": {"Cl82–Si81–Si49": 81, "Si52–Si49–Si81": 76, "Si81–Cl82–Si52": 116, "Si49–Si52–Cl82": 68}, "imaginary_wavenumber_per_cm": 178, "bonded_neighbours_Å": {"Si49": "Cl73 2.13, Si41 2.36, Si48 2.42, Si81 2.92", "Si52": "Cl76 2.05, Cl82 2.42, Si43 2.34, Si44 2.37", "Si81": "Cl83 2.02, Cl84 2.03, Cl85 2.07, Cl82 2.17, Si49 2.92", "Cl82": "Si81 2.17, Si52 2.42"}, "loewdin_charges_e": {"Si49": 0.08, "Si52": 0.55, "Si81": 1.04, "Cl82": -0.06, "mean of all atoms": 0.04}, "gap_eV": {"r²SCAN+rVV10": 1.03, "HSE06-D3(BJ)": 1.48}, "dipole_e_Å": -0.64}, {"state": "the path's end", "is": "a minimum", "energy_eV": 2.15, "lengths_Å": {"Si81–Si49": 2.47, "Cl82–Si52": 2.07, "Si81–Cl82": 2.96, "Si49–Si52": 4.19}, "bonded_neighbours_Å": {"Si49": "Cl73 2.16, Cl82 2.67, Si41 2.41, Si81 2.47, Si48 2.52", "Si52": "Cl76 2.03, Cl82 2.07, Si43 2.30, Si44 2.32", "Si81": "Cl84 2.03, Cl83 2.04, Cl85 2.04, Si49 2.47", "Cl82": "Si52 2.07, Si49 2.67"}, "loewdin_charges_e": {"Si49": 0.32, "Si52": 0.63, "Si81": 0.91, "Cl82": -0.14, "mean of all atoms": 0.05}, "gap_eV": {"r²SCAN+rVV10": 1.51, "HSE06-D3(BJ)": 1.96}, "dipole_e_Å": -0.67, "other_bonds_since_the_reactants": "Si49–Cl82 formed"}, {"state": "the settled product", "bonded_neighbours_Å": {"Si49": "Cl73 2.11, Si41 2.39, Si81 2.41, Si48 2.44", "Si52": "Cl76 2.04, Cl82 2.09, Si44 2.33, Si43 2.35", "Si81": "Cl84 2.04, Cl85 2.04, Cl83 2.04, Si49 2.41", "Cl82": "Si52 2.09"}, "loewdin_charges_e": {"Si49": 0.33, "Si52": 0.62, "Si81": 0.9, "Cl82": -0.15, "mean of all atoms": 0.04}, "gap_eV": {"r²SCAN+rVV10": 1.55, "HSE06-D3(BJ)": 2.0}, "dipole_e_Å": -0.67}], "vibrations_at_its_top": {"method": "r²SCAN+rVV10, harmonic, with imaginary wavenumbers written as negative", "moving_atoms": "Cl4Si3", "zero_point_energy_less_the_reactants_eV": -0.02, "wavenumbers_per_cm": [620, 532, 463, 437, 376, 362, 327, 303, 274, 254, 225, 201, 181, 151, 129, 108, 84, 73, 54, 36, -150]}, "positions_Å": {"the saddle": "Si41 4.18 6.71 13.68; Si43 3.99 1.31 13.74; Si44 6.70 4.24 13.68; Si48 1.46 4.12 13.89; Si49 3.07 5.33 15.23; Si52 5.32 2.80 14.97; Cl73 2.34 7.21 15.92; Cl76 6.83 2.01 16.10; Si81 3.41 4.40 17.98; Cl82 3.91 2.56 16.92; Cl83 4.98 5.66 18.12; Cl84 1.51 5.10 18.13; Cl85 3.52 3.39 19.79", "the settled product": "Si41 4.17 6.64 13.81; Si43 3.93 1.47 13.73; Si44 6.89 4.07 13.62; Si48 1.34 4.13 13.87; Si49 2.67 5.55 15.33; Si52 5.47 2.77 14.93; Cl73 2.19 7.51 15.96; Cl76 6.13 1.31 16.20; Si81 2.51 4.89 17.64; Cl82 5.14 4.30 16.32; Cl83 3.82 5.95 18.79; Cl84 0.66 5.40 18.31; Cl85 2.79 2.91 18.05"}}], "rates": {"about": "Rates are by transition-state theory, from each named method's energies on r²SCAN+rVV10's structures, with a value for each temperature. The spread is the range of the methods' logarithms. rev-vdW-DF2 and optB88-vdW are close kin, so their agreement shows little. Gases are ideal, with their translation, rigid rotation, symmetry number and spin. Calculated vibrations are r²SCAN+rVV10's harmonic ones, of the whole molecule and of the surface's light atoms that it engages. A small imaginary one counts as real, and any under 50 cm⁻¹ is raised to that. Every site is taken to cover 0.2 nm², to match the calculated one, to ignore its neighbours and to trap each molecule that strikes it while it's empty. Desorption follows from that by detailed balance. “At once” marks a constant over kT/h, about 10¹³ s⁻¹, where this theory fails and no spread is given. A reaction's rate is how fast an unreacted site is converted for good, if that were its only reaction. A product can fall back until its by-product leaves, or until a further step uses it up, which is assumed to take a second. Only the time that a site spends unreacted is counted, so a rate can exceed that step's. The rate includes the wait for a molecule, so it can't exceed the collisions, and methods that all reach that limit may still differ on the barrier. Tunnelling, other conformers and a weakly bound molecule's free gliding are left out, so the spread isn't the whole error. These are single steps on an ideal face, and not rates of growth.", "celsius": [150, 250, 350, 450], "gas_pressure_Pa": 10, "log10_collisions_with_a_site_per_second": [4.3, 4.2, 4.2, 4.2], "the_whole_molecule": {"vibrations": "calculated", "entropy_of_adsorption_J_per_mol_K_at_250_C_and_1_bar": -145, "desorption": {"log10_rate_constant_per_second": {"r²SCAN+rVV10": ["at once", "at once", "at once", "at once"], "rev-vdW-DF2": ["at once", "at once", "at once", "at once"], "optB88-vdW": [12.4, 13.0, "at once", "at once"], "HSE06-D3(BJ)": [12.7, "at once", "at once", "at once"], "ωB97M-V": ["at once", "at once", "at once", "at once"]}}, "log10_share_of_sites_taken_if_it_did_not_react": {"r²SCAN+rVV10": [-9.3, -9.8, -10.0, -10.2], "rev-vdW-DF2": [-9.6, -10.0, -10.2, -10.4], "optB88-vdW": [-8.1, -8.7, -9.2, -9.5], "HSE06-D3(BJ)": [-8.4, -9.0, -9.4, -9.7], "ωB97M-V": [-8.8, -9.3, -9.7, -9.9], "spread": [1.5, 1.3, 1.0, 0.9]}}, "reactions": [{"equation": "SiCl₄ → SiCl₃* + Cl*, opening one of the face's Si–Si bonds", "note": "By r²SCAN+rVV10 at 450 °C its product mostly falls back, so its rate rests on the assumed further step, and would be higher if that is quicker.", "vibrations": "calculated", "over_its_transition_state_from_the_bound_molecule": {"log10_prefactor_per_second_at_250_C": 12.1, "arrhenius_activation_energy_eV_at_250_C": {"r²SCAN+rVV10": 3.85, "rev-vdW-DF2": 3.53, "optB88-vdW": 3.55, "HSE06-D3(BJ)": 3.77}, "log10_rate_constant_per_second": {"r²SCAN+rVV10": [-33.8, -25.0, -19.1, -14.8], "rev-vdW-DF2": [-30.0, -21.9, -16.5, -12.5], "optB88-vdW": [-30.2, -22.1, -16.6, -12.7], "HSE06-D3(BJ)": [-32.8, -24.2, -18.4, -14.2], "spread": [3.8, 3.1, 2.6, 2.3]}}, "log10_reverse_rate_constant_per_second": {"r²SCAN+rVV10": [-6.8, -3.0, -0.4, 1.5], "rev-vdW-DF2": [-4.8, -1.3, 1.0, 2.7], "optB88-vdW": [-5.2, -1.7, 0.7, 2.5], "HSE06-D3(BJ)": [-7.2, -3.3, -0.6, 1.3], "spread": [2.4, 2.0, 1.6, 1.4]}, "log10_rate_of_first_reaching_its_product_per_site_per_second": {"r²SCAN+rVV10": [-43.1, -34.8, -29.1, -25.0], "rev-vdW-DF2": [-39.5, -31.9, -26.7, -22.9], "optB88-vdW": [-38.3, -30.9, -25.8, -22.1], "HSE06-D3(BJ)": [-41.2, -33.2, -27.8, -23.9], "spread": [4.8, 3.9, 3.3, 2.9]}, "log10_rate_per_site_per_second": {"r²SCAN+rVV10": [-43.1, -34.8, -29.3, -26.5], "rev-vdW-DF2": [-39.5, -31.9, -27.7, -25.6], "optB88-vdW": [-38.3, -30.9, -26.6, -24.6], "HSE06-D3(BJ)": [-41.2, -33.2, -27.9, -25.2], "spread": [4.8, 3.9, 2.7, 1.9]}}]}, "run_times": ["placing of the adsorbate's starts, by geometry alone: 2 s on 4 vCPUs (Intel Xeon).", "relaxations with a learned potential, and not DFT, 2 runs (85 atoms): 2 to 25 s each on one shared H100.", "anneals by molecular dynamics, and relaxations with a learned potential, and not DFT, 2 runs (85 atoms): 29 to 40 s each on one shared H100.", "search for poses with the learned potential PET-MAD-S 1.6.0 and D3 (85 atoms): 901 s on 16 vCPUs (AMD EPYC).", "r²SCAN+rVV10 relaxation, with the learned potential PET-MAD choosing the steps, 10 runs (80 to 85 atoms): 31 to 68 s each on 16 vCPUs (AMD EPYC, Intel Xeon).", "r²SCAN+rVV10 single point, with a search for lower electronic states, 8 runs (80 to 85 atoms): 52 to 274 s each on 16 vCPUs (AMD EPYC, Intel Xeon).", "r²SCAN+rVV10 relaxation of a molecule in the DFT code, with the learned potential PET-MAD choosing the steps (5 atoms): 15 s on 8 vCPUs (AMD EPYC).", "r²SCAN+rVV10 single point of a molecule in the DFT code, with a search for lower electronic states (5 atoms): 18 s on 8 vCPUs (AMD EPYC).", "search for the step's paths with the learned potential PET-MAD and D3(BJ) (85 atoms): 4,106 s on 16 vCPUs (AMD EPYC).", "first guesses at the step's saddles with the learned potential PET-MAD and D3(BJ) (85 atoms): 278 s on 16 vCPUs (AMD EPYC).", "searches for saddles and their ends with a learned potential, and not DFT, 3 runs (85 atoms): 5 to 333 s each on one shared H100.", "turning groups about their bonds, with no energies: 3 s on 4 vCPUs (AMD EPYC).", "checks of the proposed structures with the learned potential PET-MAD and D3(BJ) (85 atoms): 56 s on 8 vCPUs (Intel Xeon).", "r²SCAN+rVV10 search for saddles and their ends in the DFT code, with the learned potential PET-MAD choosing the steps (85 atoms): 906 s on 32 vCPUs (Intel Xeon).", "rev-vdW-DF2 single point, with a search for lower electronic states, 3 runs (80 to 85 atoms): 36 to 526 s each on 16 vCPUs (AMD EPYC, Intel Xeon).", "optB88-vdW single point, with a search for lower electronic states, 3 runs (80 to 85 atoms): 37 to 202 s each on 16 vCPUs (AMD EPYC, Intel Xeon).", "HSE06-D3(BJ) single point, with a search for lower electronic states, 2 runs (85 atoms): 319 to 863 s each on 16 vCPUs (AMD EPYC, Intel Xeon).", "ωB97M-V single point, with a search for lower electronic states, 2 runs (85 atoms): 2,052 to 4,134 s each on 16 vCPUs (Intel Xeon).", "rev-vdW-DF2 single point of a molecule in the DFT code, with a search for lower electronic states (5 atoms): 26 s on 8 vCPUs (AMD EPYC).", "optB88-vdW single point of a molecule in the DFT code, with a search for lower electronic states (5 atoms): 21 s on 8 vCPUs (AMD EPYC).", "HSE06-D3(BJ) single point of a molecule in the DFT code, with a search for lower electronic states (5 atoms): 29 s on 8 vCPUs (AMD EPYC).", "HSE06-D3(BJ) single point, with a search for lower electronic states (80 atoms): 21 s on one H200.", "rev-vdW-DF2 single points on 3 structures in the DFT code, with a search for lower electronic states (85 atoms): 220 s on 16 vCPUs (AMD EPYC).", "optB88-vdW single points on 3 structures in the DFT code, with a search for lower electronic states (85 atoms): 179 s on 16 vCPUs (AMD EPYC).", "HSE06-D3(BJ) single points on 3 structures in the DFT code, with a search for lower electronic states (85 atoms): 1,653 s on 16 vCPUs (Intel Xeon).", "r²SCAN+rVV10 force constants by finite differences in the DFT code, 4 runs (80 to 85 atoms): 461 to 1,620 s each on 16 vCPUs (AMD EPYC, Intel Xeon).", "r²SCAN+rVV10 force constants by finite differences in the DFT code (5 atoms): 88 s on 8 vCPUs (AMD EPYC).", "ωB97M-V single point, with a search for lower electronic states (80 atoms): 35 s on one H200.", "ωB97M-V single point of a molecule in the DFT code, with a search for lower electronic states (5 atoms): 85 s on 8 vCPUs (AMD EPYC)."]}